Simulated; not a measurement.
{"formula": "Ge2Sb2Se5", "space_group": "P-3m1", "property": "vacancy", "of": {"defect": "Ge vacancy", "charge": 0}, "method": {"name": "r²SCAN+rVV10 supercell, relaxed in a fixed cell", "program": "dft", "known_error": "In 25 pure metals the vacancy's energy was 0.3 eV from the measured one on average and up to 1.1 eV off, and five vacancies other than O's in compounds with a gap were 0.2 to 1.1 eV too low; no alloy or metallic compound was checked, and of magnetic compounds only two oxides, whose O vacancies were 0.3 and 0.9 eV too high."}, "notes": ["It is in a supercell of 63 atoms that repeats every 10.6 Å.", "This functional tends to spread holes that may really be localised, with a distortion and a deep level, and no starting structure was made to localise a single one.", "Only the neutral defect was calculated, though in a crystal with a gap a charged one may cost less.", "The values leave out spin–orbit coupling."], "caution": "Some of these results are doubtful; see the notes after them.", "values": {"formation_energy_with_its_atom_put_in_its_element_eV": -0.18, "the_same_with_no_atom_moved_eV": 0.32, "element_as": "Ge (space group Fd-3m)", "change_of_net_moment_muB": 0.0}, "structure": {"cell": {"a": 3.997, "c": 16.174}, "sites": [["Ge", "2d", "1/3", "2/3", 0.0998], ["Sb", "2c", 0, 0, 0.3156], ["Se", "1a", 0, 0, 0], ["Se", "2d", "1/3", "2/3", 0.4114], ["Se", "2d", "1/3", "2/3", 0.8027]], "relaxed_in": "r²SCAN+rVV10", "starting_structure": "a calculated one, made by putting other elements into a structure from the Materials Project or the Crystallography Open Database and relaxing it with the learned potential PET-OMat"}, "ground_state": {"method": "r²SCAN+rVV10", "program": "dft", "energy_above_hull_meV_per_atom": 41, "magnetic_order": "none"}, "notes_on_the_results": {"notes": ["Since its energy is below zero, the perfect crystal would give up some Ge to the element. The energy with no atom moved is rough, since it adds the gain by relaxing as found on the relaxation's coarser k-points.", "Relaxing moves the nearest atoms: 6 Se by 0.04 Å outwards on average.", "The crystal's gap in r²SCAN+rVV10 is 0.31 eV, and the vacancy leaves 2.0 holes in the valence band or near it. Electrons or holes crowd the band of so small a cell, and an estimate of that, 0.60 eV, has been taken off the energy. Even so, the vacancy's energy can lie 0.5 eV from a lone one's.", "The final run's finer k-points raised the vacancy's energy by 0.10 eV, which is included. The vacancy is set against the supercell relaxed without it, which lies 0.08 eV under the undistorted crystal. A learned potential (PET-OMat) gave DFT its first guess, and found no other low minimum by pushing the atoms around this vacancy. Three further starting structures for DFT had a new bond between two of the vacancy's anions. One of those gave the lowest form, though those anions moved apart again. Its lead over the other forms may include the crystal's own gain. Also relaxed: the same site from its first guess, 0.02 eV higher (its largest move is Ge's 0.18 Å).", "The remaining notes are on the crystal's structure and ground state.", "In r²SCAN+rVV10, a gap as narrow as this crystal's is often half the real one, or less."]}, "run_times": {"this_property": ["The learned potential PET-OMat, relaxations of a supercell with a vacancy (62 atoms, 1 defect position): 41 s on 16 vCPUs (Intel Xeon).", "r²SCAN+rVV10 relaxation in a fixed cell, 5 runs (9 k-points): from 71 s (62 atoms, 7 steps) to 2.8 min (62 atoms, 17 steps) on 16 vCPUs (Intel Xeon), summing to 10 min.", "r²SCAN+rVV10 single point, 12 runs: from 28 s (62 atoms, 9 k-points) to 3.2 min (62 atoms, 24 k-points) on 16 vCPUs (Intel Xeon), summing to 17 min.", "r²SCAN+rVV10 single point, 2 runs (9 atoms): 7 s (168 k-points) and 10 s (63 k-points) on 4 vCPUs.", "Together these used 7.5 vCPU-hours.", "Its runs, timed or not, include those on the perfect crystal, but not any shared ones behind its element's energy."]}}